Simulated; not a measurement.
{"formula": "Ba3SrZn2", "space_group": "P4/mmm", "property": "relaxed structure and formation energy", "method": {"name": "r²SCAN", "program": "dft", "known_error": "On alloys and other crystals with few anions or none in our tests, it missed measured formation enthalpies by 0.05 eV per atom and volumes by 1.5% on average. Its competing phases and elements may have used any of our builds. Put on one zero, their energies agreed within 0.13 meV per atom in nine of ten, but about one magnetic run in fifty ended in another state."}, "notes": ["A learned potential took the relaxation's first steps, and DFT finished it. No distortion of lower symmetry was looked for, except any that an order of spins or orbitals brings, so the crystal may be unstable against one.", "The hull is built from a list of measured and predicted phases of these elements, in the same method. Most of those were relaxed by a learned potential and then loosely by DFT, which in a few left the potential's cell as it was.", "The states at the Fermi level are averaged over about 0.1 eV.", "A label such as Ba1 counts that element's sites, in the structure's order.", "The formation energy is relative to bcc Ba, fcc Sr (ferromagnetic in r²SCAN, unlike the real metal; the moments lower that metal by about 8 meV per Sr atom) and hcp Zn."], "caution": "Some of these results are doubtful; see the notes after them.", "values": {"formation_energy_eV_per_atom": -0.119, "energy_above_hull_meV_per_atom": 27, "cohesive_energy_eV_per_atom": 1.93, "band_gap_eV": 0.0, "states_at_fermi_level_per_eV_per_atom": 0.78, "unenhanced_sommerfeld_coefficient_mJ_per_K2_per_mol_of_atoms": 1.83, "density_g_per_cm3": 4.08, "volume_Å3_per_atom": 42.71, "magnetic_order": "ferromagnetic", "kind_of_order_is_decided_in_this_method": false, "net_moment_μB_per_formula_unit": 0.66, "dimensions_of_bonding": 3, "is_polar": false, "nearest_neighbours_Å": {"Ba–Zn": 3.48, "Sr–Sr": 4.14}, "neighbours": {"Ba1": "8 Zn at 3.59 Å and 6 Ba (2 at 3.95 and 4 at 4.14 Å)", "Ba2": "4 Zn at 3.48 Å, 5 Ba (1 at 3.95 and 4 at 4.14 Å) and 4 Sr at 4.57 Å", "Sr": "4 Sr at 4.14 Å and 8 Ba at 4.57 Å [cuboctahedron]", "Zn": "8 Ba (4 at 3.48 and 4 at 3.59 Å) [cube]"}, "lowest_mixture_of_other_formulas": [{"formula": "Ba2Zn", "space_group": "I4/mmm", "share_of_atoms": 0.743, "formation_energy_eV_per_atom": -0.149, "structure_is_from": "the Materials Project"}, {"formula": "SrZn", "space_group": "Pnma", "share_of_atoms": 0.171, "formation_energy_eV_per_atom": -0.201, "structure_is_from": "the Materials Project"}, {"formula": "BaSr17", "space_group": "C2/m", "share_of_atoms": 0.086, "formation_energy_eV_per_atom": -0.006, "structure_is_by_analogy": true}], "energy_above_that_mixture_meV_per_atom": 27}, "structure": {"cell": {"a": 4.144, "c": 14.92}, "sites": [["Ba", "1a", 0, 0, 0], ["Ba", "2g", 0, 0, 0.265], ["Sr", "1d", 0.5, 0.5, 0.5], ["Zn", "2h", 0.5, 0.5, 0.1395]], "relaxed_in": "r²SCAN", "before_relaxation": {"source": "a calculated one from the Alexandria database", "space_group": "P4/mmm", "cell": {"a": 4.158, "c": 14.739}, "sites": [["Ba", "1a", 0, 0, 0], ["Ba", "2g", 0, 0, 0.2727], ["Sr", "1d", 0.5, 0.5, 0.5], ["Zn", "2h", 0.5, 0.5, 0.1438]]}}, "notes_on_the_results": {"notes": ["Another structure of this formula, one from OQMD in space group P4mm, lies 23 meV per atom below the crystal. That structure has a formation energy of −0.142 eV per atom and 41.9 Å³ per atom, and is listed with 6 atoms in its primitive cell. On its own mesh of k-points, that structure's gap is zero in r²SCAN.", "The magnetic order is undecided, since no order with opposed spins was tried. DFT often gives a metal weak moments that the real one lacks, so this one's may not be real."]}, "run_times": {"relaxation_and_ground_state": ["The learned potential PET-MAD, first guess at the structure, which DFT may not use (6 atoms): 16 s on 4 vCPUs (AMD EPYC).", "r²SCAN single point, 5 runs (6 atoms): from 10 s (144 k-points, light settings) to 26 s (144 k-points, spin-polarised, light settings) on 4 vCPUs (Intel Xeon), summing to 96 s.", "r²SCAN relaxation, 3 runs (6 atoms): from 12 s (392 k-points, 5 steps) to 23 s (243 k-points, spin-polarised, 6 steps) on 16 vCPUs (AMD EPYC), summing to 52 s.", "r²SCAN single point with band energies (6 atoms, 392 k-points, bands at 103 k-points, spin-polarised): 23 s on 16 vCPUs (AMD EPYC).", "Together these used 27 vCPU-minutes."]}}